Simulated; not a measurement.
{"formula": "KNiPS4", "space_group": "P4_2/mnm", "property": "Raman spectrum", "method": {"name": "harmonic modes at Γ, from force constants by displacements in r²SCAN+rVV10, and Born charges and Raman tensors by perturbation theory in r²SCAN, with Placzek's formula for a powder's areas at 532 nm and 300 K, off resonance", "program": "The DFT code, with our own scripts for the modes, their symmetries and their areas", "known_error": "In our tests on 40 insulators, half of 110 measured Raman lines were met within 1.4%, and nine in ten within 7%; the line of largest area was the one that is measured strongest in 8 of 10 crystals (whose spectra we took from memory), and no efficiency was set against a measured one."}, "notes": ["Strongest means of largest area. Widths aren't calculated, and a narrow line may stand taller.", "Only a few kinds of bond are examined in naming a mode's motion, so it may also stretch others.", "The remaining notes are on the crystal's structure and ground state.", "The gap in r²SCAN+rVV10 is typically 20 to 30% too narrow, by our tests."], "caution": "Some of these results are doubtful; see the notes after them.", "structure": {"cell": {"a": 8.243, "c": 10.558}, "sites": [["K", "4d", 0, 0.5, 0.25], ["Ni", "2a", 0, 0, 0], ["Ni", "2b", 0, 0, 0.5], ["P", "4f", 0.2495, 0.2495, 0], ["S", "8i", 0.2337, 0.4969, 0], ["S", "8j", 0.1354, 0.1354, 0.1463]], "relaxed_in": "r²SCAN+rVV10", "starting_structure": "a calculated one from the Materials Project"}, "values": {"lines_allowed_by_symmetry": 24, "strongest_line_cm-1": 435, "strongest_line_percent_of_area": 39, "strongest_line_efficiency_1e-9_per_cm_per_sr": 400, "total_efficiency_1e-9_per_cm_per_sr": 1000, "lines": [{"frequency_cm-1": 50, "symmetry": "Eg", "area_percent_of_strongest": null, "kinetic_energy_and_motion": "S 48%, K 45%"}, {"frequency_cm-1": 62, "symmetry": "B1g", "area_percent_of_strongest": 3, "kinetic_energy_and_motion": "S 75%, P 19%"}, {"frequency_cm-1": 79, "symmetry": "Eg", "area_percent_of_strongest": "<1", "kinetic_energy_and_motion": "S 58%, K 39%"}, {"frequency_cm-1": 88, "symmetry": "Eg", "area_percent_of_strongest": 12, "kinetic_energy_and_motion": "K 52%, S 41%"}, {"frequency_cm-1": 121, "symmetry": "Eg", "area_percent_of_strongest": "<1", "kinetic_energy_and_motion": "K 53%, S 43%"}, {"frequency_cm-1": 125, "symmetry": "B1g", "area_percent_of_strongest": 2, "kinetic_energy_and_motion": "K 92%"}, {"frequency_cm-1": 137, "symmetry": "B2g", "area_percent_of_strongest": 1, "kinetic_energy_and_motion": "K 99%"}, {"frequency_cm-1": 157, "symmetry": "Eg", "area_percent_of_strongest": 37, "kinetic_energy_and_motion": "S 90%"}, {"frequency_cm-1": 207, "symmetry": "B1g", "area_percent_of_strongest": "<1", "kinetic_energy_and_motion": "S 80%, P 18%"}, {"frequency_cm-1": 207, "symmetry": "Eg", "area_percent_of_strongest": 6, "kinetic_energy_and_motion": "S 82%, P 17%"}, {"frequency_cm-1": 214, "symmetry": "A1g", "area_percent_of_strongest": 4, "kinetic_energy_and_motion": "S 66%, P 34%"}, {"frequency_cm-1": 216, "symmetry": "B2g", "area_percent_of_strongest": 1, "kinetic_energy_and_motion": "S 67%, P 33%"}, {"frequency_cm-1": 274, "symmetry": "Eg", "area_percent_of_strongest": 4, "kinetic_energy_and_motion": "S 98%"}, {"frequency_cm-1": 290, "symmetry": "B1g", "area_percent_of_strongest": 22, "kinetic_energy_and_motion": "S 98%"}, {"frequency_cm-1": 314, "symmetry": "A1g", "area_percent_of_strongest": 27, "kinetic_energy_and_motion": "S 98%"}, {"frequency_cm-1": 315, "symmetry": "B2g", "area_percent_of_strongest": 1, "kinetic_energy_and_motion": "S 99%"}, {"frequency_cm-1": 331, "symmetry": "A1g", "area_percent_of_strongest": 28, "kinetic_energy_and_motion": "S 96%"}, {"frequency_cm-1": 334, "symmetry": "B2g", "area_percent_of_strongest": 5, "kinetic_energy_and_motion": "S 96%"}, {"frequency_cm-1": 434, "symmetry": "B2g", "area_percent_of_strongest": "<1", "kinetic_energy_and_motion": "S 100%"}, {"frequency_cm-1": 435, "symmetry": "A1g", "area_percent_of_strongest": 100, "kinetic_energy_and_motion": "S 100%"}, {"frequency_cm-1": 553, "symmetry": "B1g", "area_percent_of_strongest": "<1", "kinetic_energy_and_motion": "P 61%, S 39%; stretches P–S"}, {"frequency_cm-1": 558, "symmetry": "Eg", "area_percent_of_strongest": 1, "kinetic_energy_and_motion": "P 61%, S 39%; stretches P–S"}, {"frequency_cm-1": 605, "symmetry": "A1g", "area_percent_of_strongest": 1, "kinetic_energy_and_motion": "P 61%, S 39%; stretches P–S"}, {"frequency_cm-1": 619, "symmetry": "B2g", "area_percent_of_strongest": "<1", "kinetic_energy_and_motion": "P 62%, S 38%; stretches P–S"}], "optical_modes_by_where_symmetry_allows_them": {"Raman": "5A1g + 5B1g + 6B2g + 8Eg", "infrared": "6A2u + 14Eu", "neither Raman nor infrared": "3A1u + 4A2g + 6B1u + 2B2u"}, "mean_electronic_permittivity": 4.2}, "ground_state": {"method": "r²SCAN+rVV10", "program": "dft", "energy_above_hull_meV_per_atom": 19, "magnetic_order": "none"}, "notes_on_the_results": {"notes": ["Its lines under 50 cm⁻¹ aren't counted among the strongest, in the shares or in the efficiencies. They lie close to the laser's own line, and their areas go nearly as the inverse square of an unsure frequency. As calculated, and in percent of the strongest line above 50 cm⁻¹, the area is 1 at 50 cm⁻¹.", "In the vibration at 435 cm⁻¹, with the largest move of an atom taken as 0.1 Å, the first-order changes of length include +0.09 to +0.10 Å for P–S (2.04 Å long) and +0.02 Å for Ni–S (2.19 to 2.21 Å long).", "For the three strongest lines above 50 cm⁻¹, the sites with at least 15% of the kinetic energy are: S1 (51%) and S2 (49%) in the A1g line at 435 cm⁻¹; S1 (53%) and S2 (37%) in the Eg line at 157 cm⁻¹; S1 (89%) in the A1g line at 331 cm⁻¹. An element's sites are numbered in the structure's order.", "With a least direct gap of only 1.22 eV in r²SCAN+rVV10, the Raman strengths are rough, and in our test a gap of 1.2 eV gave ZnO the wrong strongest line. They grow fast as a gap narrows, so any error in the gap shows in them, and a laser of 2.33 eV that is near the real gap, or above it, gives other strengths, by resonance.", "A separate calculation of its harmonic spectrum, by frozen waves, found no imaginary mode at its own wavevectors."]}, "run_times": {"this_property": ["r²SCAN+rVV10 finite-difference Γ-point phonons with their ground state (28 atoms, 36 k-points): 6.0 min on 16 vCPUs (Intel Xeon).", "r²SCAN DFPT permittivity and Born charges with their ground state (28 atoms, 36 k-points, further k-points of its own for the field's response): 36 s on 16 vCPUs (AMD EPYC).", "r²SCAN DFPT Raman tensors and χ⁽²⁾ with their ground state (28 atoms, 3×3×3 k-mesh, 100-point k-mesh for the density and further k-points of its own for the field's response): 8.4 min on 16 vCPUs (Intel Xeon).", "Together these used 4.0 vCPU-hours."]}}